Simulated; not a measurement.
{"formula": "Sr2Ni9Ge", "space_group": "Cmmm", "property": "orbital make-up of the electronic states", "method": {"name": "r²SCAN, with Löwdin's projections of the states", "program": "our DFT code", "known_error": "In our tests on 61 crystals, our DFT code and VASP agreed within 0.05 eV on a centre and 1 point on a share nine times in ten, but another choice of orbitals often changes a share by 10 to 60% of itself, and typically moves a centre by 0.1 eV, or by 0.3 for an early metal's d and 0.7 for a metal's p."}, "notes": ["Our DFT code projects the states on free atoms' orbitals, made orthogonal by Löwdin's method, and our own script averages over energy, so counts and shares are approximate.", "A shell's centre is the mean energy of the middle 80% of its filled states, over all its element's atoms, and its marks are the means around their 10% and 90% points. Its count includes its share of the bonds, so a formally empty shell has one too.", "Energies are from the Fermi level, and states are counted down to −12 eV, or −17 for Ge 4s and Ge 4p. A shell may have gaps between its marks, so its centre is a mean and needn't be a level. Weight in a distant band can pull a mark far out, and the centre too.", "Densities of states are of both spins, and are converged to about 5%, except beside narrow peaks and in dips. Those at the Fermi level are averaged over about 0.1 eV, so beside a steep edge they take in its tail.", "The rest of the states lies in shells that aren't named, such as most elements' outer s, or in no orbital, as between the atoms. Most metals' empty p shells aren't projected on, so their neighbours' counts and shares take in part of that weight.", "The empty d shell of Sr is projected on for the shares, and not for the counts.", "The d shell of Sr is wide enough to take in part of the neighbours' states, so its weight at the Fermi level can be too high.", "The remaining notes are on the crystal's structure and ground state.", "r²SCAN can give a metal moments that are too large, or that the real one lacks, and can choose the wrong order."], "caution": "The crystal's structure or ground state is in some doubt; see the notes after the results.", "structure": {"cell": {"a": 5.097, "b": 8.631, "c": 7.829}, "sites": [["Sr", "4k", 0, 0, 0.2408], ["Ni", "2b", 0.5, 0, 0], ["Ni", "4e", 0.25, 0.25, 0], ["Ni", "4f", 0.25, 0.25, 0.5], ["Ni", "8n", 0, 0.3348, 0.2484], ["Ge", "2c", 0.5, 0, 0.5]], "relaxed_in": "r²SCAN", "starting_structure": "a calculated one, made by putting other elements into a structure from the Materials Project or the Crystallography Open Database and relaxing it with the learned potential PET-OMat"}, "values": {"filled_shells": {"Ni 3d": {"electrons_per_atom": 8.9, "centre_eV": -1.73, "lower_mark_eV": -3.2, "upper_mark_eV": -0.5}, "Ge 4s": {"electrons_per_atom": 1.5, "centre_eV": -9.44, "lower_mark_eV": -10.3, "upper_mark_eV": -3.9}, "Ge 4p": {"electrons_per_atom": 3.3, "centre_eV": -3.86, "lower_mark_eV": -5.9, "upper_mark_eV": -1.2}}, "states_at_the_fermi_level_per_eV_per_atom": 0.73, "mean_states_per_eV_per_atom_in_ranges_from_the_fermi_level": {"−1.5 to 0 eV": 2.1, "−0.3 to 0 eV": 1.01, "0 to 0.3 eV": 0.67, "0 to 1.5 eV": 0.51}, "shares_at_the_fermi_level_percent": {"Ni 3d": 81, "Ge 4p": 5, "Sr 4d": 4, "the rest": 10}, "states_at_the_fermi_level_per_eV_per_atom_of_its_element": {"Sr 4d": 0.18, "Ni 3d": 0.79, "Ge 4s": 0.022, "Ge 4p": 0.4}}, "ground_state": {"method": "r²SCAN", "program": "our DFT code", "energy_above_hull_meV_per_atom": 78, "magnetic_order": "ferromagnetic", "kind_of_order_is_decided_in_this_method": false}, "notes_on_the_results": {"notes": ["Within 1.5 eV of the Fermi level the density of states, per eV and atom and averaged over about 0.1 eV, is highest (3.04) at −0.80 eV. Within 1.5 eV of the Fermi level it is lowest (0.40) at +0.70 eV.", "The remaining notes are on the crystal's structure and ground state.", "The magnetic order is undecided, since the lowest states are too close to rank with confidence."]}, "run_times": {"this_property": ["Our DFT code, r²SCAN single point with density of states, 2 runs (12 atoms, 320 k-points, 2,025-point k-mesh for the density of states, spin-polarised): 97 s to 1.7 min each on 16 vCPUs (AMD EPYC).", "Of these, the runs added for the analysis of the shells (methods run: r²SCAN) used 28 vCPU-minutes.", "Of these, the runs added for the analysis of the Fermi level (methods run: r²SCAN) used 26 vCPU-minutes.", "A calculation may also rest on runs that weren't added for it."]}}